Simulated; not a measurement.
{"formula": "Sc3PtO", "space_group": "Cmcm", "property": "optical response and colour of a metal", "method": {"name": "r²SCAN", "program": "dft", "known_error": "In our tests on 21 metals, its reflectance near 633 nm missed the measured one by 4 percentage points in the median, but by 19 to 28 in copper, TiN and AuAl₂, and in an earlier test by 38 in VN."}, "notes": ["The spectrum is that of independent particles, without local fields or spin–orbit coupling. The free electrons' damping isn't calculated, but taken as 0.1 eV. The transitions between bands are smeared by 0.1 eV, and their lifetimes, which would smooth peaks and dips, are left out.", "A reflectance is a flat surface's at normal incidence, and the colour is that of its mirror reflection in daylight. They and ε are means over polarisations. The film is free-standing and has that mean ε, and the sunlight is AM1.5G. The sphere is far smaller than the wavelength, and a value for a range is a mean over photon energy.", "The lowest plasmon is taken as the first energy at which ε₁ rises through zero with an ε₂ under 2, or under 5 if that zero is sharp. The strongest peak of energy loss can lie far higher. Over 8 eV ε₁ often grazes zero, so the plasmon can be many eV wide, and another zero could have counted. Its energy hasn't been tested against measurement."], "caution": "The crystal's structure or ground state is in some doubt; see the notes after the results.", "structure": {"cell": {"a": 3.355, "b": 11.334, "c": 8.665}, "sites": [["Sc", "4c", 0, 0.0562, 0.25], ["Sc", "8f", 0, 0.3697, 0.0617], ["Pt", "4c", 0, 0.7456, 0.25], ["O", "4a", 0, 0, 0]], "relaxed_in": "r²SCAN", "starting_structure": "a calculated one from the Open Quantum Materials Database"}, "values": {"unscreened_plasma_energy_of_free_electrons_eV": 2.42, "least_unscreened_plasma_energy_over_polarisations_eV": 1.7, "polarisation_of_plasmon_and_onset": "along a", "lowest_plasmon_eV": 9.09, "interband_onset_eV": null, "reflectance_percent": {"450 nm": 31, "550 nm": 48, "633 nm": 51, "650 nm": 51}, "permittivity_at_633_nm": {"ε1": -2.2, "ε2": 14}, "interband_ε2": {"0.5 eV": 61, "0.75 eV": 29, "1 eV": 24, "1.25 eV": 30, "1.5 eV": 22, "2 eV": 13, "3 eV": 6.1, "5 eV": 8.2}, "plasmonic_quality_−ε1/ε2_at_633_nm": 0.16, "colour_CIELAB": {"L*": 75, "a*": -1, "b*": 19, "C*": 19}, "sunlight_absorbed_by_an_opaque_piece_percent": 48, "daylight_through_a_10_nm_film_percent": 41, "width_of_hyperbolic_range_eV": 0.0, "absorption_of_a_small_sphere_in_water_um2_per_um3": {"400 to 700 nm": 25, "700 to 1350 nm": 6.3}, "mean_interband_ε2_from_800_to_2500_nm": 31}, "ground_state": {"method": "r²SCAN", "program": "dft", "energy_above_hull_meV_per_atom": 55, "magnetic_order": "none"}, "notes_on_the_results": {"notes": ["The free electrons' plasma energy is 2.42 eV (3.1 along a, 1.7 along b and 2.2 along c). The plasmon is given for light polarised along a, where the crystal conducts best. That polarisation's ε₁ first rises through zero at 0.92 eV, but with an ε₂ of 21 that is too damped to count as a plasmon. The lowest zero that is sharp, or has little loss, is the plasmon at 9.09 eV.", "Up to 8 eV, the mean ε₂ of the transitions between bands has a local peak of 9.0 at 4.3 eV. For light polarised along a, the ε₂ of the transitions between bands is already over 1 at 0.3 eV, the lowest energy that is looked at, so no onset is given. A clear window, in which it stays under 1 just above the plasmon, is looked for only where the plasmon lies under 5 eV.", "At 633 nm, by axis, ε is −7.5 + 15i along a, 2.2 + 14i along b and −1.4 + 12i along c. Depending on the polarisation, it reflects 61% along a, 46% along b and 47% along c, a contrast of 15 points.", "Between 0.5 and 5 eV, a small sphere of it in water absorbs with its most prominent peak at 2.57 eV, where its cross-section for each volume is 33 μm² per μm³ and ε is −1.9 + 6.2i for the polarisation that absorbs most. By 5 eV that cross-section has risen further, to 54. The sphere's plasmon needs ε₁ near −3.5 and a small ε₂.", "From 1.41 eV to 2.80 eV, ε₁ is negative for one polarisation and positive for another, and that is the widest of several such stretches. But to count as hyperbolic it has to be larger in size than ε₂ in both, and no such range is 0.05 eV wide. Within that stretch it comes nearest at 1.88 eV, where ε is −6.9 + 15i along a, 2.9 + 14i along b and −2.2 + 11i along c.", "The remaining notes are on the crystal's structure and ground state.", "The crystal lies 55 meV per atom above another structure of this formula, one built by analogy in space group I4/mcm."]}, "run_times": {"this_property": ["r²SCAN single point with independent-particle optics (10 atoms, 432 k-points, 90 empty bands): 62 min on 4 vCPUs (AMD EPYC)."]}}